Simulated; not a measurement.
{"subject": "Diffusion of one Bi adatom on Ag(111)", "series": ["Adatoms on Ag(111), in which the adatom changes", "Bi adatoms on metals' close-packed faces, in which the substrate's metal changes"], "substrate": "The cell has Ag₆₄ and one adatom, in 11.53 × 11.53 Å at 60°, and is 22.6 Å high. It was cut from the fcc crystal (a = 4.077 Å in r²SCAN+rVV10), with close-packed rows along x, and its lowest 32 atoms are held. The clean slab was relaxed in each semilocal method, also from one random shake, which found nothing lower by over 0.02 eV. No other reconstruction was tried, whatever the real face does.", "method": {"r²SCAN+rVV10": "Plane-wave PAW in the DFT code, with a cutoff of 450 eV (the middle of a smooth one), 3 × 3 k-points centred on Γ, Gaussian smearing of 0.15 eV extrapolated to zero, and a dipole correction. Sites and saddles were run without spin, unless a test of each found a lower magnetic state. Each site and saddle is converged to 0.03 eV/Å on DFT's own forces, and each saddle's DFT curvature along its path is negative or nearly zero, unless a doubt says otherwise. Forces had an SCF tolerance of 1e-6 eV an atom, which is looser than the default. Each energy had the default, and the program's search for lower electronic states.", "PBEsol": "Converged in the same way at its own lattice constant (-0.6%), with a cutoff of 420 eV. Its points began at r²SCAN+rVV10's, and it had no search of its own for other sites or paths.", "RPBE": "Converged in the same way at its own lattice constant (+3.3%), with a cutoff of 420 eV. Its points began at r²SCAN+rVV10's, and it had no search of its own for other sites or paths.", "search": "The learned potential PET-MAD-S v1.6.0, corrected to this case's 9 r²SCAN+rVV10 points, proposed the structures. From 6 unlike places it found 2 sites and traced 2 paths between sites, and 4 exchanges with one surface atom, of which DFT followed the lowest if it came within about 0.6 eV of the hops. Every energy here is DFT's, but which sites a saddle joins, and the stability of each point in other directions, rest on that corrected potential. An exchange that DFT didn't follow can still end far below the adatom's lowest site.", "left_out": "The energies have no zero-point or thermal part, and no spin–orbit coupling. The cell is neutral, and the surface has no defects but those named."}, "known_errors": ["Against 87 measured barriers on flat faces, mostly of metals, r²SCAN+rVV10's median error is 26% (0.08 eV), more often too high than too low, which misses our mark of 20%. Between cases that share an adatom or a substrate and differ by over 0.1 eV, it has the right order in 169 of 186 pairs, with a mean error of 47% of the mean difference. The measurements have errors too, and those of different laboratories sometimes differ severalfold. On the 67 that all three have, the median errors are 25% in r²SCAN+rVV10, 26% in PBEsol and 19% in RPBE.", "Against 26 measured adsorption energies of metal atoms, nearly all on metals, r²SCAN+rVV10's median error is 26% (0.53 eV; always guessing the measured median gives 15%), and it binds too strongly in 21. That misses our mark of 10%.", "A harder search from other starts, begun on another potential, was made for 24 random cases of this sort. It changed none of 31 barriers by over 0.03 eV, and 2 more had a value in only one of the searches. Rearranged structures are only met by chance, and it met one over 0.1 eV below the usual search's lowest in 1 of those cases. In one its lowest site was 1.6 eV (20%) higher.", "In 15 random cases on flat metals, two more layers with a finer k-mesh and more vacuum changed barriers by a mean of 0.01 eV (2% of their mean size) and at most 0.03 eV, and adsorption energies by a mean of 0.04 eV (1% or less of their mean size) and at most 0.14 eV. In 1 case the larger cell gave no barrier. In one more the two cells' lowest sites were unlike structures, 2.8 eV apart.", "In 11 random cases on flat metals, a wider cell changed barriers by a mean of 0.01 eV (3% of their mean size) and at most 0.07 eV, and adsorption energies by a mean of 0.04 eV (1% of their mean size) and at most 0.11 eV. In one more the two cells' lowest sites were unlike structures, 1.1 eV apart."], "meanings": "An adsorption energy is from the clean slab and the free atom, and is negative where the atom binds. A barrier for hopping is the highest saddle on the lowest route that was found from the adatom's lowest site to a copy of it, less that site's energy. A structure counts as rearranged, and not as a site, if an atom of the slab has left its place, or if the adatom lies over 2 Å below where it would touch the slab from above (by covalent radii).", "energies_eV": {"barrier for hopping, in the easiest direction": {"r²SCAN+rVV10": 0.056, "PBEsol": 0.062, "RPBE": 0.045}, "adsorption energy": {"r²SCAN+rVV10": -2.435, "PBEsol": -2.8, "RPBE": -1.865}}, "agreement_between_methods": ["The barrier for hopping spans 0.017 eV among these 3 methods, or 31% of their mean size.", "The adsorption energy spans 0.935 eV among these 3 methods, or 40% of their mean size.", "They agree on the sign of each energy that more than one of them gives."], "rates_per_second": {"about": "At 25, 100, 250 and 400 °C, for crossing one copy of that saddle from the site that its barrier counts from, by transition-state theory with no tunnelling or recrossing. Every method takes r²SCAN+rVV10's prefactors, which treat the adatom alone, on a held slab, as a quantum harmonic oscillator. The prefactors haven't been checked against measurements, and an error of 0.1 eV in a barrier changes a rate 49-fold at 25 °C and 5.6-fold at 400 °C.", "hopping, in the easiest direction": {"prefactor": "1.2e12, 1.2e12, 1.2e12, 1.2e12 (from vibrations of 1.4, 1.4 and 3.1 THz at the site, and 1.8 and 3.1 THz across the saddle)", "note": "The barrier is under 3 kT from 25 °C in r²SCAN+rVV10, PBEsol and RPBE. The motion is then no longer by separate hops, and the rate is only a scale.", "r²SCAN+rVV10": "1.3e11, 2.0e11, 3.3e11, 4.4e11", "PBEsol": "1.0e11, 1.7e11, 2.9e11, 4.0e11", "RPBE": "2.0e11, 2.8e11, 4.2e11, 5.3e11", "fastest_over_slowest": "1.9, 1.7, 1.5, 1.3"}}, "routes_in_r²SCAN+rVV10": {"barrier for hopping, in the easiest direction": "Routes of this height span the whole plane. On the corrected potential one of them has 2 moves, of 1.7 and 1.7 Å, and advances by (2.9, 0.0) Å."}, "sites_and_saddles_in_r²SCAN+rVV10": {"lowest site": {"place": "an fcc hollow (above no atom of the second layer)", "nearest_neighbours_A": "3 Ag at 2.78", "height_over_the_clean_slab's_outermost_atom_A": 2.14, "most_displaced_atom_of_the_slab": "Ag, by 0.10 Å", "adatom's_Bader_charge_e": 0.1, "adatom's_Hirshfeld_moment_muB": 0.0, "change_in_the_work_function_eV": -0.04, "atoms_around_the_adatom_A": "Bi 0.00 0.00 0.00; Ag -1.52 -0.88 -2.15; Ag 0.00 1.76 -2.15; Ag 1.53 -0.88 -2.15; Ag -2.87 1.66 -2.11; Ag 0.00 -3.31 -2.11; Ag 2.87 1.66 -2.11"}, "saddle of the hop": {"energy_over_the_lowest_site_eV": 0.056, "place": "0.3 Å from a bridge", "nearest_neighbours_A": "2 Ag at 2.74, 1 Ag at 2.96", "height_over_the_clean_slab's_outermost_atom_A": 2.15, "most_displaced_atom_of_the_slab": "Ag, by 0.16 Å", "adatom's_Bader_charge_e": 0.09, "adatom's_Hirshfeld_moment_muB": 0.0, "change_in_the_work_function_eV": -0.04, "adatom's_rough_share_of_the_motion_along_the_path": 0.85, "atoms_around_the_adatom_A": "Bi 0.00 0.00 0.00; Ag 1.06 1.22 -2.21; Ag -0.52 -1.53 -2.20; Ag -1.87 1.07 -2.04; Ag 2.35 -1.36 -2.04; Ag -0.46 3.62 -2.14; Ag -3.36 -1.41 -2.14"}, "other site 1": {"energy_over_the_lowest_site_eV": 0.045, "place": "an hcp hollow (above an atom of the second layer)", "nearest_neighbours_A": "3 Ag at 2.78", "height_over_the_clean_slab's_outermost_atom_A": 2.17, "most_displaced_atom_of_the_slab": "Ag, by 0.08 Å", "adatom's_Bader_charge_e": 0.1, "adatom's_Hirshfeld_moment_muB": 0.0, "change_in_the_work_function_eV": -0.03, "atoms_around_the_adatom_A": "Bi 0.00 0.00 0.00; Ag 0.00 -1.74 -2.17; Ag -1.51 0.88 -2.17; Ag 1.51 0.88 -2.17; Ag -2.87 -1.65 -2.14; Ag 2.88 -1.65 -2.14; Ag 0.00 3.33 -2.14"}}, "clean_surface": {"work_function_eV": {"r²SCAN+rVV10": 4.53, "PBEsol": 4.61, "RPBE": 4.25}, "top_layer's_d_band_centre_from_the_Fermi_level_eV": {"r²SCAN+rVV10": {"Ag": -4.45}}}, "free_atom": {"moment_muB": {"r²SCAN+rVV10": 3.0, "PBEsol": 3.0, "RPBE": 3.0}}, "run_times": ["r²SCAN+rVV10 relaxation of a bulk metal in the DFT code (1 atoms): 8 s on 8 vCPUs (AMD EPYC).", "r²SCAN+rVV10 relaxation of a clean slab (64 atoms): 305 s on 16 vCPUs (AMD EPYC).", "search for sites and paths on the learned potential PET-MAD-S v1.6.0 (65 atoms): 335 s on 8 vCPUs (AMD EPYC).", "r²SCAN+rVV10 single points that steer the search in the DFT code, 2 runs (65 atoms): 76 to 257 s each on 16 vCPUs (Intel Xeon).", "search for sites and paths on the learned potential PET-MAD-S v1.6.0, corrected to the DFT points so far, 2 runs (65 atoms): 144 to 427 s each on 8 vCPUs (AMD EPYC).", "r²SCAN+rVV10 points that settle a minimum, and its search for lower states, in the DFT code, 2 runs (65 atoms): 428 to 497 s each on 16 vCPUs (AMD EPYC).", "r²SCAN+rVV10 points that settle a saddle, and its search for lower states, in the DFT code (65 atoms): 559 s on 16 vCPUs (AMD EPYC).", "r²SCAN+rVV10 single point of a clean slab, with the search for lower states, in the DFT code (64 atoms): 282 s on 16 vCPUs (AMD EPYC).", "r²SCAN+rVV10 states of a free atom in the DFT code (1 atoms): 44 s on 8 vCPUs (AMD EPYC).", "r²SCAN+rVV10 single points for the adatom's vibrations in the DFT code, 2 runs (65 atoms): 248 to 532 s each on 16 vCPUs (AMD EPYC, Intel Xeon).", "PBEsol relaxation of a bulk metal in the DFT code (1 atoms): 8 s on 8 vCPUs (AMD EPYC).", "PBEsol relaxation of a clean slab, 2 runs (64 atoms): 17 to 150 s each on 16 vCPUs (AMD EPYC).", "PBEsol single point of a clean slab, with the search for lower states, in the DFT code (64 atoms): 175 s on 16 vCPUs (AMD EPYC).", "PBEsol states of a free atom in the DFT code (1 atoms): 13 s on 8 vCPUs (AMD EPYC).", "PBEsol points that settle a minimum, and its search for lower states, in the DFT code, 2 runs (65 atoms): 178 to 273 s each on 16 vCPUs (AMD EPYC).", "PBEsol points that settle a saddle, and its search for lower states, in the DFT code (65 atoms): 418 s on 16 vCPUs (Intel Xeon).", "RPBE relaxation of a bulk metal in the DFT code (1 atoms): 8 s on 8 vCPUs (AMD EPYC).", "RPBE relaxation of a clean slab, 2 runs (64 atoms): 17 to 169 s each on 16 vCPUs (AMD EPYC).", "RPBE single point of a clean slab, with the search for lower states, in the DFT code (64 atoms): 179 s on 16 vCPUs (AMD EPYC).", "RPBE states of a free atom in the DFT code (1 atoms): 14 s on 8 vCPUs (AMD EPYC).", "RPBE points that settle a minimum, and its search for lower states, in the DFT code, 2 runs (65 atoms): 194 to 384 s each on 16 vCPUs (AMD EPYC, Intel Xeon).", "RPBE points that settle a saddle, and its search for lower states, in the DFT code (65 atoms): 530 s on 16 vCPUs (Intel Xeon)."]}